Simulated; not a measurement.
{"formula": "NbW2Mo3", "space_group": "Imma", "property": "plasma frequency and Fermi velocity", "method": {"name": "r²SCAN", "program": "The DFT code and BoltzTraP2 26.3.1", "known_error": "In our tests on 28 metals, its plasma frequencies missed the measured ones by 13% in the median and were mostly too high, most of all in the magnets Fe and FeSn, at 1.7 and 2.6 times the measured."}, "notes": ["The sums over the Fermi surface are at 300 K, without spin–orbit coupling. The plasma frequency is Drude's, unscreened. All electrons are taken to have one mean free path λ, which isn't calculated. Correlations that make electrons heavier are left out."], "caution": "Some of these results are doubtful; see the notes after them.", "structure": {"cell": {"a": 4.501, "b": 8.977, "c": 9.542}, "sites": [["Nb", "4e", 0, 0.25, 0.1649], ["W", "4e", 0, 0.25, 0.5028], ["W", "4e", 0, 0.25, 0.833], ["Mo", "4a", 0, 0, 0], ["Mo", "8h", 0, 0.0027, 0.6659]], "relaxed_in": "r²SCAN", "starting_structure": "a calculated one from the Alexandria database"}, "values": {"plasma_frequency_eV": 7.03, "rms_fermi_velocity_1e5_m_per_s": 8.27, "resistivity_times_mean_free_path_1e-16_ohm_m2": 8.73, "lowest_plasma_frequency_eV": 6.97, "highest_plasma_frequency_eV": 7.09, "resistivity_times_mean_free_path_along_best_axis_1e-16_ohm_m2": 8.57, "resistivity_times_mean_free_path_along_worst_axis_1e-16_ohm_m2": 9.06}, "ground_state": {"method": "r²SCAN", "program": "dft", "energy_above_hull_meV_per_atom": 25, "magnetic_order": "none"}, "notes_on_the_results": {"notes": ["The plasma frequency is 7.09 eV along a, 7.03 along b and 6.97 along c, with a root mean square of 7.03. On their own k-mesh, these sums have 0.44 states per eV and atom at the Fermi level.", "The resistivity times λ is 8.57 × 10⁻¹⁶ Ω m² along a, 8.58 along c and 9.06 along b, with a harmonic mean of 8.73.", "A check of the slopes at some points suggests that the interpolation makes the plasma frequency about 5% too low."]}, "run_times": {"this_property": ["r²SCAN single point with band energies, 23 runs (12 atoms, 288 k-points): from 8 s (bands at 71 k-points) to 42 s (bands at 1,078 k-points) on 16 vCPUs, summing to 11 min.", "BoltzTraP2, band interpolation and Boltzmann transport, 4 runs (12 atoms, 8 bands): from 9 s (71 irreducible k-points) to 24 s (1,319 irreducible k-points) on 4 vCPUs (AMD EPYC), summing to 60 s.", "BoltzTraP2, band interpolation and Boltzmann transport, 2 runs (12 atoms, 8 bands): 61 s (3,872 irreducible k-points) and 4.8 min (9,708 irreducible k-points) on 32 vCPUs.", "Together these used 6.2 vCPU-hours."]}}